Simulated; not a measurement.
{"fragment": "Mo(CH3C(CH2)(CH3)N)((CH3)3CN)(N(CH3)2)2", "formula": "MoC12H29N4", "face": "tetragonal MoSi₂(110)", "about": "Part of a network of reactions for the thermal atomic layer deposition of MoSi2 on itself. The slab was cut from the crystal at rev-vdW-DF2's lattice (a = 3.215, c = 7.867 Å), and is 6.8 Å thick, with its lowest 50% of atoms held and Mo and Si outermost. In rev-vdW-DF2 its surface energy is 8% above that of the lowest face that was tried, (112), at chemical potentials midway between those of the film's equilibria with its two neighbouring solids. In rev-vdW-DF2's tests of this slab with Cl, CO and an adatom, a finer k-mesh than the energies' moved an energy of adsorption by up to 0.005 eV (0.2%), a wider cell (where the site was the same) by 0.007 eV (0.3%), and more held layers by 0.04 eV (2.1%), where the percentages are of those energies' mean size. The film is taken to be this form of the crystal, though it may grow in another, or be amorphous.", "method": "Plane-wave PAW DFT. rev-vdW-DF2 made the structures and vibrations, from starts that learned potentials proposed, and r²SCAN+rVV10, optB88-vdW and RPBE are single points on those structures. optB88-vdW is close kin to rev-vdW-DF2, so their agreement shows little, and RPBE has no dispersion, so it binds large fragments too weakly. A star marks what is adsorbed. Each fragment is alone in its cell on a clean face, where a film that grows is crowded and rough. Energies are electronic, with no zero-point energy unless they say so. The slab is Mo36Si72, with its lowest 54 atoms held, in a cell of 1.61 nm² by 25 Å, with a dipole correction. Its k-mesh is 2×2 shifted for structures and 3×3 shifted for energies, which are extrapolated from a Gaussian smearing of 0.2 eV. Each energy had a search for lower electronic states. rev-vdW-DF2's also tested for a magnet, and the other methods have spin only where it found one. Free molecules and solids were relaxed in rev-vdW-DF2 too, in cells and meshes of their own, and each method has one cutoff for them and the slab. Atoms count as bonded within 1.22 times the sum of their covalent radii plus 0.1 Å, and hollows of different stacking aren't told apart. Wavenumbers are with the slab held still, so by the reduced mass the stretch of a bond to one of its atoms is too low, by up to about half where that atom is much the lighter.", "search": "The learned potential PET-MAD relaxed 112 starts, which were made by docking it at random sites. It then tried 96 changes to the lowest. Another learned potential relaxed 144 more starts. DFT relaxed 3 of the proposed structures.", "known_errors": ["Against 9 binding energies of H, O and small molecules on Ru, Rh and Ir, derived from measurements, the mean absolute error was 0.33 eV (29% of the mean size) in rev-vdW-DF2, 0.49 (43%) in r²SCAN+rVV10, 0.33 (29%) in optB88-vdW and 0.29 (25%) in RPBE. In rev-vdW-DF2, all of them were too strong. RPBE's error is mostly that of NH₃ and two alkanes, which it binds too weakly or not at all. In rev-vdW-DF2, 7 differences between them of over 0.2 eV (0.61 on average) were 25% off, and 100% had the right sign. So rev-vdW-DF2 missed our pass mark (0.2 eV and 25%, with differences under 50% off and 85% right in sign). Trends between faces are barely tested. No measured case had a halogen, a precursor or a large ligand, or was on Mo or a compound.", "In all 26 whole reactions that were checked against tabulated enthalpies (of metal halides, carbonyls and RuO₄), all four methods put the way from the gaseous precursor to the film too far uphill, by a mean 1.6 to 1.9 eV a molecule (47% to 57% of the mean size). Their spread doesn't show this error, and how it's shared among the steps is unknown.", "A random 75 early fragments were searched again, about three times as hard and from another seed. In rev-vdW-DF2 that found a state over 0.1 eV lower (3% of a mean formation energy) in 6 of them, by at most 0.8 eV. The larger ones among them had had about 50 to 65 starts on PET-MAD, where later ones have 112."], "first_starts_that_became_something_else_on_PET-MAD": {"Mo(CH3C(CH2)(CH3)N)((CH3)3CN)(N(CH3)2)* + N(CH3)2*": 18, "Mo((CH3)3CN)(N(CH3)2)2* + CH3C(CH2)(CH3)N*": 5, "Mo(CH3C(CH2)(CH3)N)(N(CH3)2)2* + (CH3)3CN*": 5, "Mo(cyclo[C(CH3)2CH2N])((CH3)3CN)(N(CH3)2)* + N(CH3)2*": 4, "others": 4}, "formation_energy_eV": {"reaction": "Mo(solid) + 12 CH4(g) + 4 NH3(g) → Mo(CH3C(CH2)(CH3)N)((CH3)3CN)(N(CH3)2)2* + 15.5 H2(g)", "rev-vdW-DF2": 7.52, "r²SCAN+rVV10": 8.84, "optB88-vdW": 7.14, "RPBE": 14.0, "range": "6.86 eV, 73% of their mean size (1.70 eV without RPBE)", "signs": "agree"}, "in_rev-vdW-DF2": {"bonded": "Mo to 2 Mo and 2 Si; C to 1 Mo and 1 Si; H to 1 Mo (×2); N to 1 Mo and 1 Si; N to 1 Mo", "bonds_to_the_slab_Å": {"Mo1–Si(s)": [2.56, 2.66], "Mo1–Mo(s)": [2.96, 3.14], "C2–Si(s)": [1.95], "C2–Mo(s)": [2.59], "H4–Mo(s)": [2.01], "N14–Si(s)": [1.87], "N14–Mo(s)": [2.19], "H21–Mo(s)": [2.17], "N42–Mo(s)": [2.21]}, "own_bonds_Å": {"C2–H4": 1.16, "C2–C5": 1.54, "C5–C6": 1.52, "C5–C10": 1.53, "Mo1–N14": 2.35, "C5–N14": 1.5, "C15–C19": 1.54, "C19–C20": 1.55, "C19–C24": 1.54, "Mo1–N28": 1.77, "C19–N28": 1.46, "Mo1–N33": 2.07, "C29–N33": 1.44, "N33–C34": 1.45, "Mo1–N42": 2.29, "C38–N42": 1.48, "N42–C43": 1.47}, "bader_charge_e": -1.7, "bader_charges_e": {"Mo1": 1.59, "C2": -0.66, "C5": 0.33, "C6": 0.02, "C10": 0.02, "N14": -1.43, "C15": 0.03, "C19": 0.37, "C20": 0.01, "C24": 0.02, "N28": -0.99, "C29": 0.34, "N33": -1.04, "C34": 0.34, "C38": 0.31, "N42": -1.06, "C43": 0.32}, "work_function_eV": {"clean": 4.45, "with_it": 3.63}, "d_band_centre_of_the_bonded_atoms_when_clean_eV": -0.11, "largest_move_of_a_slab_atom_Å": 0.23, "wavenumbers_cm-1": "48 65 77 87 92 98 122 142 152 156 174 180 194 202 218 224 229 240 248 251 258 265 271 273 281 287 296 298 311 319 332 357 365 365 376 389 397 418 453 455 499 507 511 524 530 557 588 616 662 779 793 870 872 900 909 916 929 933 939 982 986 991 1007 1009 1028 1057 1064 1072 1091 1100 1112 1115 1127 1147 1169 1171 1176 1183 1189 1198 1220 1267 1321 1335 1336 1356 1359 1368 1387 1390 1392 1393 1401 1411 1414 1417 1419 1420 1423 1423 1428 1433 1437 1439 1442 1444 1453 1460 1462 2314 2652 2685 2831 2846 2863 2874 2876 2880 2922 2923 2928 2938 2940 2942 2943 2981 2992 2996 3004 3013 3014 3026 3029 3031 3042 3058 3060 3076", "poses_and_their_eV_above_it_on_the_structures_mesh": [["Mo to 2 Mo and 2 Si; C to 1 Mo and 1 Si; H to 1 Mo (×2); N to 1 Mo and 1 Si; N to 1 Mo", 0.0], ["Mo to 1 Mo and 3 Si; C to 1 Mo and 1 Si; H to 1 Mo; N to 1 Mo and 1 Si; N to 1 Mo; N to 1 Si", 0.16], ["Mo to 2 Mo and 2 Si; C to 1 Si; N to 1 Mo (×2); H to 1 Mo", 0.26]], "structure_Å": "Mo1 0.00 0.00 2.09; C2 0.57 -4.67 1.80; H3 1.27 -5.34 2.32; H4 -0.41 -5.29 1.84; C5 0.31 -3.38 2.59; C6 1.57 -3.03 3.38; H7 1.40 -2.11 3.96; H8 2.42 -2.87 2.71; H9 1.82 -3.85 4.08; C10 -0.84 -3.62 3.57; H11 -0.60 -4.48 4.22; H12 -1.78 -3.85 3.03; H13 -1.01 -2.74 4.21; N14 -0.02 -2.30 1.60; C15 2.41 1.17 5.14; H16 1.77 2.06 5.16; H17 1.90 0.36 5.68; H18 3.35 1.39 5.66; C19 2.70 0.73 3.69; C20 3.39 1.90 2.95; H21 3.69 1.53 1.93; H22 2.77 2.80 2.89; H23 4.33 2.15 3.47; C24 3.68 -0.46 3.71; H25 3.81 -0.88 2.70; H26 4.67 -0.11 4.06; H27 3.34 -1.25 4.38; N28 1.43 0.33 3.09; C29 -2.83 -1.20 2.92; H30 -2.68 -1.81 1.99; H31 -3.69 -0.51 2.78; H32 -3.14 -1.94 3.69; N33 -1.61 -0.51 3.27; C34 -1.62 -0.17 4.69; H35 -1.59 -1.09 5.32; H36 -0.75 0.44 4.94; H37 -2.54 0.38 4.98; C38 -2.21 2.27 2.88; H39 -2.12 2.21 3.98; H40 -2.93 1.52 2.54; H41 -2.61 3.28 2.64; N42 -0.89 2.10 2.24; C43 -0.01 3.05 2.95; H44 0.99 3.05 2.52; H45 -0.41 4.08 2.87; H46 0.05 2.79 4.03; Si(s) -1.10 -0.39 -0.19; Si(s) 1.41 0.97 0.06; Mo(s) -0.92 2.19 0.04; Mo(s) 1.28 -1.63 -0.03; Si(s) 1.40 -4.31 0.07; Mo(s) -0.95 -5.61 -0.07; Si(s) -1.05 -2.92 0.17; Mo(s) 3.61 2.27 -0.10"}, "run_times": ["a search for a fragment's poses with the learned potential PET-MAD (154 atoms): 1,627 s on 16 vCPUs (AMD EPYC).", "relaxations with a learned potential, and not DFT (154 atoms): 49 s on one shared H100.", "rev-vdW-DF2 relaxation of a slab, 4 runs (108 to 154 atoms): 53 to 539 s each on 16 vCPUs (AMD EPYC, Intel Xeon).", "rev-vdW-DF2 single point on a slab, with a search for lower electronic states, 3 runs (108 to 154 atoms): 39 to 1,459 s each on 16 vCPUs (AMD EPYC, Intel Xeon).", "r²SCAN+rVV10 single point on a slab, with a search for lower electronic states, 2 runs (108 to 154 atoms): 329 to 594 s each on 16 vCPUs (AMD EPYC, Intel Xeon).", "optB88-vdW single point on a slab, with a search for lower electronic states, 2 runs (108 to 154 atoms): 76 to 119 s each on 16 vCPUs (AMD EPYC).", "RPBE single point on a slab, with a search for lower electronic states, 2 runs (108 to 154 atoms): 66 to 95 s each on 16 vCPUs (AMD EPYC, Intel Xeon).", "rev-vdW-DF2 force constants of an adsorbate by finite differences in the DFT code, 8 runs (154 atoms): 725 to 2,926 s each on 16 vCPUs (AMD EPYC, Intel Xeon)."]}